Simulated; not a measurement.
{"formula": "Ca3CuIrO6", "space_group": "C2/c", "property": "electronic permittivity and Born charges", "method": {"name": "HSE06 perturbation theory, with the ions held, on the structure from r²SCAN, in its magnetic order and averaged over that order's domains", "program": "dft", "known_error": "In our tests of HSE06 on 15 magnetic insulators, beside four in which it gave no value or didn't finish, the electronic permittivity was typically 6% from the measured one, and no crystal's mean error was much over 10%, except in two compounds of Eu, whose values were 20 and 51% too high, but no tested crystal had a moment on a 4d or 5d metal."}, "notes": ["The indices and the reflectance, at normal incidence, hold well below the gap and above the vibrations, and the polarisability is by Clausius and Mossotti's relation. A single permittivity is a mean over directions, and the single index and the reflectance follow from the mean electronic permittivity. The principal indices are listed lowest first, and the birefringence is their spread.", "Tensors have x along a and y in the plane of a and b, and a Born tensor is that of the atom at its site's listed position, with a row for each direction of the field. An element's sites are numbered in the structure's order.", "The structure's stability wasn't tested in HSE06.", "The remaining notes are on the crystal's structure and ground state.", "r²SCAN binds monovalent Cu in oxides too weakly against divalent Cu and the metal, by about 0.1 eV for each Cu atom in our test against measurement. So it makes Cu₂O unstable against CuO and Cu, though the real one is stable.", "The ground state's two gaps alone don't show whether spin–orbit coupling has inverted the bands.", "With spin–orbit coupling a gap in r²SCAN is usually too narrow, unless the bands are inverted, so it needn't be nearer the real one than the gap without.", "The magnetic orders were compared without spin–orbit coupling, which is strong on Ir, and can change which is lowest.", "r²SCAN can choose the wrong magnetic order, or give one to a crystal that really has none."], "caution": "Some of these results are doubtful; see the notes after them.", "values": {"electronic_permittivity": 4.48, "refractive_index": 2.12, "principal_refractive_indices": [2.006, 2.101, 2.236], "birefringence": 0.23, "reflectance_below_the_gap": 0.128, "electronic_polarisability_Å3_per_formula_unit": 17.3, "electronic_permittivity_tensor": [[4.71, 0, 0.45], [0, 4.41, 0], [0.45, 0, 4.32]], "born_charges_e": [{"site": "Ca1", "mean": 2.72, "tensor": [[3.08, 0, -0.27], [0, 2.61, 0], [-0.28, 0, 2.49]]}, {"site": "Ca2", "mean": 2.58, "tensor": [[2.17, -0.01, -0.19], [0.2, 2.74, 0.38], [-0.18, 0.16, 2.82]]}, {"site": "Cu", "mean": 1.68, "tensor": [[2.42, 0, 0.71], [0, 0.65, 0], [0.68, 0, 1.96]]}, {"site": "Ir", "mean": 3.26, "tensor": [[3.81, -0.19, 0.78], [0.02, 3.84, 0.13], [0.96, 0.02, 2.13]]}, {"site": "O1", "mean": -2.14, "tensor": [[-2.8, 0.67, 0.04], [0.6, -1.74, -0.23], [-0.03, -0.2, -1.89]]}, {"site": "O2", "mean": -2.25, "tensor": [[-2.13, -0.58, -0.23], [-0.71, -3.01, -0.29], [-0.26, -0.41, -1.62]]}, {"site": "O3", "mean": -2.01, "tensor": [[-1.9, 0.31, -0.23], [0, -1.54, 0.51], [-0.2, 0.49, -2.6]]}]}, "structure": {"cell": {"a": 8.982, "b": 9.308, "c": 6.458, "beta": 89.89}, "sites": [["Ca", "4e", 0, 0.0994, 0.25], ["Ca", "8f", 0.1887, 0.4228, 0.3775], ["Cu", "4e", 0, 0.6836, 0.25], ["Ir", "4c", 0.25, 0.25, 0], ["O", "8f", 0.0541, 0.3482, 0.0426], ["O", "8f", 0.1428, 0.0685, 0.934], ["O", "8f", 0.2154, 0.3183, 0.7054]], "relaxed_in": "r²SCAN", "starting_structure": "a measured one from the Crystallography Open Database"}, "ground_state": {"method": "r²SCAN", "program": "dft", "energy_above_hull_meV_per_atom": 38, "magnetic_order": "antiferromagnetic"}, "notes_on_the_results": {"notes": ["Where the gap without exact exchange is narrow or closed, as it is here, HSE06's electronic permittivity can be far off.", "Spin–orbit coupling may invert the bands, and these values, which leave it out, could then be far off.", "The remaining notes are on the crystal's structure and ground state.", "Without a U, the gap in r²SCAN of a compound with moments on an open d shell can be several times too narrow."]}, "run_times": {"this_property": ["HSE06 single point (22 atoms, 32 k-points, spin-polarised): 86 s on 16 vCPUs (AMD EPYC).", "HSE06 DFPT permittivity and Born charges with their ground state (22 atoms, 32 k-points, further k-points of its own for the field's response, spin-polarised): 17 min on 32 vCPUs (AMD EPYC).", "Together these used 9.4 vCPU-hours."]}}